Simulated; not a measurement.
{"formula": "Tl2NpO2Cl4", "space_group": "C2/m", "property": "effective masses", "method": {"name": "r²SCAN+rVV10 without spin–orbit coupling or phonons, as the bare bands' conductivity masses, averaged over each edge's carriers at 300 K", "program": "The DFT code and BoltzTraP2 26.3.1"}, "notes": ["A carrier's mass is the harmonic mean over directions.", "The distance to the next band is the least at one k-point, among the states within 0.1 eV of the edge.", "A density-of-states mass is that of one band with both spins which would hold as many carriers.", "The moments are held in their order, which a real crystal may have lost at 300 K. Another order, even of nearly the same energy, can halve or double a heavy mass.", "Values are capped at 50 mₑ. A heavier mass is only rough, and the interpolation's noise can make it far too light.", "In reality an actinide's 5f bands are much changed by spin–orbit coupling and by correlation, which are left out, so the figures for any edge that is made of them are only a rough guide.", "Coordinates of k are in the reciprocal axes of the conventional cell.", "The remaining notes are on the crystal's structure and ground state.", "A partly filled 5f shell has several states in r²SCAN, and a calculation can end in one that is up to 0.1 eV per atom above the lowest, with another gap and another ranking of the magnetic orders.", "The ground state's moments on neptunium are the spins alone, without the orbital moments that spin–orbit coupling brings. The real moments on neptunium, and their order, may be quite different, or they may vanish.", "r²SCAN puts the filled 5f levels of neptunium too high and the empty ones too low, so the real gap may be much wider than r²SCAN's, as it was by 1.5 to 2 eV in our tests of three dioxides.", "With spin–orbit coupling a gap in r²SCAN+rVV10 is usually too narrow, so it needn't be nearer the real one than the gap without.", "r²SCAN+rVV10 can choose the wrong magnetic order, or give one to a crystal that really has none."], "caution": "Some of these results are doubtful; see the notes after them.", "values": {"electron_mass_mₑ": 8.0, "electron_masses_by_direction_mₑ": {"along b": 2.9, "at 3° from c": 39, "at 3° from the normal to the bc plane": "over 50"}, "electron_density_of_states_mass_mₑ": 8.4, "effective_density_of_conduction_states_at_300_K_per_cm3": 6.2e+20, "conduction_bottom_at": "zone-boundary point k = (0.5, 0.5, −0.5)", "distance_to_the_next_conduction_band_of_its_spin_eV": 0.02, "distance_to_the_conduction_bottom_of_the_other_spin_eV": 0.46, "hole_mass_mₑ": "over 50", "hole_masses_by_direction_mₑ": {"along b": "over 50", "at 16° from c": "over 50", "at 16° from the normal to the bc plane": "over 50"}, "hole_density_of_states_mass_mₑ": 23, "effective_density_of_valence_states_at_300_K_per_cm3": 2.7e+21, "valence_top_at": "Γ", "distance_to_the_next_valence_band_of_its_spin_eV": 0.39, "distance_to_the_valence_top_of_the_other_spin_eV": 0.31}, "structure": {"cell": {"a": 11.114, "b": 7.369, "c": 5.441, "beta": 99.16}, "sites": [["Tl", "4i", 0.3361, 0, 0.6935], ["Np", "2a", 0, 0, 0], ["O", "4i", 0.1224, 0, 0.2485], ["Cl", "8j", 0.1101, 0.26, 0.7828]], "relaxed_in": "r²SCAN+rVV10", "starting_structure": "a calculated one from the Alexandria database"}, "ground_state": {"method": "r²SCAN+rVV10", "program": "dft", "energy_above_hull_meV_per_atom": 3, "magnetic_order": "ferromagnetic", "kind_of_order_is_decided_in_this_method": false}, "notes_on_the_results": {"notes": ["Electrons, whose edge lies at the zone-boundary point k = (0.5, 0.5, −0.5): 2.87 mₑ along b, 39.4 at 3° from c and 510 at 3° from the normal to the bc plane, with a harmonic mean of 7.98. Their density-of-states mass, that of one band with both spins which would hold as many carriers as all their valleys do, is 8.44 mₑ. At the edge's own wavevector, the next band of its spin lies 0.11 eV higher. Among the states within 0.1 eV of the edge, that vertical distance falls to about 0.02 eV. The other spin's edge lies about 0.46 eV higher.", "Holes, whose edge lies at Γ: 260 mₑ along b, 490 at 16° from c and 830 at 16° from the normal to the bc plane, with a harmonic mean of 420. Their density-of-states mass, that of one band with both spins which would hold as many carriers as all their valleys do, is 22.7 mₑ. At the edge's own wavevector, the next band of its spin lies 0.75 eV lower. Among the states within 0.1 eV of the edge, that vertical distance falls to about 0.39 eV. The other spin's edge lies about 0.31 eV lower.", "HSE06 puts the valence top at zone-boundary point k = (0.5, 0.5, −0.5), so the holes' masses may differ from these.", "The gap of these bands, 1.26 eV, is well under HSE06's, 2.80, so their edges may be other states than the real ones, or have other shapes.", "The remaining notes are on the crystal's structure and ground state.", "The magnetic order is undecided, since the lowest states are too close to rank with confidence.", "The gap depends on the order: in r²SCAN+rVV10 and on the same k-points, another state, with opposed spins and no net moment, has a gap that is 0.09 eV wider."], "on_the_method": {"known_error": "We have no test on magnets or on bands as narrow as its electrons' and holes', whose masses depend strongly on the functional, and whose real carriers often hop as small polarons."}}, "run_times": {"this_property": ["r²SCAN+rVV10 single point with band energies, 4 runs (9 atoms, 192 k-points, spin-polarised): from 20 s (bands at 76 k-points) to 62 s (bands at 301 k-points) on 16 vCPUs, summing to 3.1 min.", "BoltzTraP2, band interpolation and Boltzmann transport (9 atoms, 7 bands, 337 irreducible k-points): 3 s on 4 vCPUs (AMD EPYC).", "Together these used 49 vCPU-minutes."]}}